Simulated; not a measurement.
{"formula": "Be5Te3Se2", "space_group": "I-4m2", "property": "point defect", "of": {"defect": "Te vacancy", "site": ["Te", "4f", 0, 0.5, 0.6437]}, "method": {"name": "HSE06 supercell at one k-point, with the atoms held where r²SCAN left them after a search in PBEsol, and corrected for its size", "program": "VASP 6.6.1, with our DFT code for the band gap and the permittivities, and pydefect 0.10.1 for the correction", "known_error": "Seven anion vacancies' levels were 0.5 eV from measured ones on average."}, "notes": ["The remaining notes are on the crystal's structure and ground state.", "The gap in r²SCAN is typically 20 to 30% too narrow, by our tests.", "With spin–orbit coupling a gap in r²SCAN is usually too narrow, so it needn't be nearer the real one than the gap without."], "caution": "Some of these results are doubtful; see the notes after them.", "values": {"host_band_gap_eV": 2.66, "stable_charges": [2, 1, 0, -2], "further_charges_may_be_stable": true, "transition_levels": [{"charges": "+2/+1", "above_valence_band_eV": 1.23, "below_conduction_band_eV": 1.42}, {"charges": "+1/0", "above_valence_band_eV": 1.32, "below_conduction_band_eV": 1.34}, {"charges": "0/-2", "above_valence_band_eV": 2.44, "below_conduction_band_eV": 0.22}]}, "structure": {"cell": {"a": 3.871, "c": 27.197}, "sites": [["Be", "2a", 0, 0, 0], ["Be", "4e", 0, 0, 0.1968], ["Be", "4e", 0, 0, 0.4098], ["Te", "2c", 0, 0.5, 0.25], ["Te", "4f", 0, 0.5, 0.6437], ["Se", "4f", 0, 0.5, 0.0451]], "relaxed_in": "r²SCAN", "starting_structure": "a calculated one, made by putting other elements into a structure from the Materials Project or the Crystallography Open Database and relaxing it with the learned potential PET-OMat"}, "ground_state": {"method": "r²SCAN", "program": "our DFT code", "energy_above_hull_meV_per_atom": 34, "magnetic_order": "none"}, "notes_on_the_results": {"notes": ["Charges from +2 to −4 were calculated, in a supercell of 90 atoms whose images lie 11.6 Å apart. There, at one mean-value k-point, away from Γ, VASP relaxed 19 defect structures with PBEsol, and then, with r²SCAN, the best at each charge that the defect held. A relaxation stops, often at its first step in the second functional, once it is predicted to gain under 4 meV more in the first or 8 meV in the second, and that gain is counted. One that runs out of steps may have up to 50 meV left. The size correction (after Kumagai and Oba) uses a static permittivity of 8.0 to 8.2 by axis. Of two sites it is on the one that is lowest at a charge of +2, by 0.03 eV in PBEsol. Its other charges were started only there, and on another site its levels may differ.", "VASP then ran HSE06 on five of the defect's structures and on the perfect cell, with the atoms held. Those are the states that were stable in r²SCAN or might become so, and the hybrid hasn't tested any other charge. The valence-band top is the perfect cell's highest level, moved by r²SCAN's step from its k-point to the true top, and the gap of 2.7 eV is HSE06's by our DFT code. These values leave out spin–orbit coupling, which narrows the ground state's gap by 0.27 eV.", "As the Fermi level rises through the gap, the defect's charge goes from +2 to +1, then 0, then −2. (+2/+1) lies 1.23 eV above the valence-band top and 1.42 eV below the conduction-band bottom. (+1/0) lies 1.32 eV above the valence-band top and 1.34 eV below the conduction-band bottom. (0/−2) lies 2.44 eV above the valence-band top and 0.22 eV below the conduction-band bottom. It takes more than one electron at once, but there the charge −1 lies 0.09 eV higher, so near that a negative U isn't shown.", "Counting from the valence-band top, the study from r²SCAN's energies, in the same gap, has (+2/+1) at 1.14 eV; (+1/0) at 1.28 eV; (0/−1) at 2.41 eV; (−1/−2) at 2.44 eV.", "At a charge of +2, its 4 nearest Be (at first 2.42 Å away) move about 0.5 Å outwards. At a charge of +1, with one unpaired electron and 75% of the atoms' spin on four Be, its 4 nearest Be (at first 2.42 Å away) move about 0.2 Å outwards. At a charge of 0, its 4 nearest Be (at first 2.42 Å away) move by 0.1 to 0.3 Å inwards. At a charge of −2, its 4 nearest Be (at first 2.42 Å away) move about 0.5 Å inwards.", "That near the conduction-band bottom, and at so high a charge, (0/−2) may not lie in the gap at all, given the error of the correction for the cell's size.", "The charge +1 is stable by only 0.05 eV, which is within this method's error, so it may not be stable at all. HSE06 often makes so wide a gap too narrow, by a few tenths of an eV or, in the widest, by over 2 eV, so levels may lie further from one edge or both than is given, and one just inside the true gap may be missed."]}, "run_times": {"this_property": ["Our DFT code, r²SCAN single point (10 atoms, 49 k-points): 9 s on 4 vCPUs (AMD EPYC).", "Our DFT code, HSE06 single point with band energies (10 atoms, 49 k-points, bands at 3 k-points): 67 s on 16 vCPUs (AMD EPYC).", "Our DFT code, r²SCAN single point with band energies (10 atoms, 144 k-points, bands at 4 k-points): 11 s on 4 vCPUs (AMD EPYC).", "Our DFT code, r²SCAN DFPT Γ-point phonons, permittivity and Born charges with their ground state (10 atoms, 81 k-points, further k-points of its own for the field's response): 34 s on 16 vCPUs (AMD EPYC).", "pydefect, finite-size charge corrections, 26 runs: 2 to 3 s each on 4 vCPUs (AMD EPYC), summing to 68 s.", "Its runs, timed or not, include those on the perfect crystal, and the semilocal search for the defect's structures."]}}